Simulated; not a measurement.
{"formula": "Ag5SbO4", "space_group": "C2/m", "property": "Bader charges", "method": {"name": "r²SCAN, with Bader's analysis of the density", "program": "our DFT code", "known_error": "In our tests on over 100 crystals, our DFT code's and VASP's mean charges of an element differed by 0.01 e in the median, and by about 0.3 e at most, in perchlorates, where our DFT code's match a calculation with all the electrons."}, "notes": ["Sites are numbered by element in the order of the structure's list, and are given only where an element's atoms differ by 0.05 e or more.", "A Bader charge is not an oxidation state: in a salt it's usually smaller, and in an alloy it also counts how the atoms share the space.", "Our own script averages the atoms' charges, and gives any maximum of the density on a bond between two like atoms of a non-metal or metalloid to those atoms.", "Electrons between the atoms, as in an electride, count as an atom's unless the density has a maximum there.", "The values leave out spin–orbit coupling."], "values": {"mean_charges_e": {"Ag": 0.38, "Sb": 2.94, "O": -1.21}, "charges_of_unlike_sites_e": {"Ag1": 0.39, "Ag2": 0.5, "Ag3": 0.26, "O1": -1.17, "O2": -1.25}, "mean_basin_volumes_Å3": {"Ag": 17.2, "Sb": 9.2, "O": 11.6}}, "structure": {"cell": {"a": 13.244, "b": 3.09, "c": 7.082, "beta": 101.91}, "sites": [["Ag", "2a", 0, 0, 0], ["Ag", "4i", 0.3171, 0, 0.7185], ["Ag", "4i", 0.3239, 0, 0.1195], ["Sb", "2c", 0, 0, 0.5], ["O", "4i", 0.1475, 0, 0.5192], ["O", "4i", 0.4878, 0, 0.3052]], "relaxed_in": "r²SCAN", "starting_structure": "a calculated one from the Alexandria database"}, "ground_state": {"method": "r²SCAN", "program": "our DFT code", "energy_above_hull_meV_per_atom": 77, "magnetic_order": "none"}, "run_times": {"this_property": ["Our DFT code, r²SCAN single point with Bader charges (10 atoms, 648 k-points): 13 s on 16 vCPUs (AMD EPYC)."]}}